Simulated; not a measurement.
{"formula": "CsAg2LaCl6", "space_group": "C2/c", "property": "relaxed structure and formation energy", "method": {"name": "r²SCAN+rVV10", "program": "dft"}, "notes": ["The hull is built from a list of measured and predicted phases of these elements, in the same method. Most of those were relaxed by a learned potential and then loosely by DFT, which in a few left the potential's cell as it was.", "In our tests the cohesive energies of 22 transition metals missed by 0.4 eV per atom on average, and a compound carries its elements' errors in proportion.", "A label such as Cl1 counts that element's sites, in the structure's order.", "The formation energy is relative to bcc Cs, fcc Ag, double hcp La and Cl₂ molecules.", "Our list of phases has no other structure of this formula, so none was compared.", "r²SCAN+rVV10 puts Cu's and Ag's filled d levels too high, so such a compound's gap is typically 1 to 2 eV too narrow, and can close."], "caution": "Some of these results are doubtful; see the notes after them.", "structure": {"cell": {"a": 11.186, "b": 14.449, "c": 7.933, "beta": 99.32}, "sites": [["Cs", "4e", 0, 0.0783, 0.25], ["Ag", "8f", 0.1939, 0.4317, 0.0705], ["La", "4e", 0, 0.7294, 0.25], ["Cl", "8f", 0.0956, 0.2718, 0.0901], ["Cl", "8f", 0.1415, 0.1244, 0.6636], ["Cl", "8f", 0.1716, 0.4192, 0.7374]], "relaxed_in": "r²SCAN+rVV10", "before_relaxation": {"source": "a calculated one from the Alexandria database", "space_group": "C2/c", "cell": {"a": 14.335, "b": 13.509, "c": 8.643, "beta": 113.65}, "sites": [["Cs", "4e", 0, 0.0917, 0.25], ["Ag", "8f", 0.1974, 0.435, 0.117], ["La", "4e", 0, 0.7154, 0.25], ["Cl", "8f", 0.0753, 0.2897, 0.0977], ["Cl", "8f", 0.1163, 0.1257, 0.7055], ["Cl", "8f", 0.1577, 0.4251, 0.7897]]}}, "values": {"formation_energy_eV_per_atom": -1.771, "energy_above_hull_meV_per_atom": 131, "cohesive_energy_eV_per_atom": 3.69, "band_gap_eV": 3.25, "gap_is_direct": true, "least_direct_gap_eV": 3.25, "density_g_per_cm3": 3.68, "volume_Å3_per_atom": 31.63, "magnetic_order": "none", "dimensions_of_bonding": 3, "is_polar": false, "nearest_neighbours_Å": {"Ag–Cl": 2.56, "La–Cl": 2.74, "Cs–Cl": 3.32}, "neighbours": {"Cs": "8 Cl at 3.32 to 3.66 Å", "Ag": "4 Cl at 2.56 to 2.69 Å [AgCl₄, with angles of 86 to 135°]", "La": "6 Cl (2 at 2.74, 2 at 2.79 and 2 at 2.89 Å) [LaCl₆ octahedron, angles 82 to 98°]", "Cl1": "1 Ag at 2.57 Å, 1 La at 2.74 Å and 1 Cs at 3.32 Å", "Cl2": "1 Ag at 2.69 Å, 1 La at 2.79 Å and 2 Cs at 3.45 and 3.47 Å", "Cl3": "2 Ag at 2.56 and 2.62 Å (118° apart), 1 La at 2.89 Å and 1 Cs at 3.66 Å"}, "shortest_distances_of_other_pairs_Å": {"Ag–La": 3.85}, "lowest_mixture_of_other_formulas": [{"formula": "AgCl", "space_group": "Fm-3m", "share_of_atoms": 0.4, "formation_energy_eV_per_atom": -0.673, "structure_is_from": "the Materials Project"}, {"formula": "Cs2LaCl5", "space_group": "Pnma", "share_of_atoms": 0.4, "formation_energy_eV_per_atom": -2.646, "structure_is_from": "the Materials Project"}, {"formula": "LaCl3", "space_group": "P6_3/m", "share_of_atoms": 0.2, "formation_energy_eV_per_atom": -2.871, "structure_is_from": "the Materials Project"}], "energy_above_that_mixture_meV_per_atom": 131}, "notes_on_the_results": {"notes": ["DFT reaches this structure both by itself and after a learned potential has taken the relaxation's first steps. No distortion of lower symmetry was looked for, except any that an order of spins or orbitals brings, so the crystal may be unstable against one.", "The crystal's relaxation moved far from the starting structure.", "Through its 4 Cl, Ag shares an edge with 1 La, and corners with 2 Ag (Ag–Cl–Ag 118°) and 2 La. Through its 6 Cl, La shares edges with 2 Ag, and corners with 4 Ag. That count leaves out Cs.", "No moments survive from a start with parallel spins.", "The band gap is direct, at Γ."], "on_the_method": {"known_error": "On compounds with a large volume per atom in our tests, it missed measured formation enthalpies by 0.06 eV per atom and volumes by 1.7% on average. Its competing phases and elements may have used any of our builds. Put on one zero, their energies agreed within 0.13 meV per atom in nine of ten, but about one magnetic run in fifty ended in another state."}}, "run_times": {"relaxation_and_ground_state": ["The learned potential PET-MAD, first guess at the structure, which DFT may not use (20 atoms): 10 s on 4 vCPUs (Intel Xeon).", "r²SCAN+rVV10 single point, 3 runs (20 atoms): from 11 s to 14 s (both of those: 12 k-points, spin-polarised) on 16 vCPUs (Intel Xeon), summing to 37 s.", "r²SCAN+rVV10 relaxation, 4 runs (20 atoms): from 6 s (16 k-points, 2 steps) to 28 s (12 k-points, 11 steps) on 16 vCPUs, summing to 60 s.", "r²SCAN+rVV10 single point with band energies, 2 runs (20 atoms, 16 k-points): 8 s (bands at 5 k-points) and 27 s (bands at 60 k-points) on 16 vCPUs (Intel Xeon).", "Together these used 36 vCPU-minutes."]}}